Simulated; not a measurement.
{"formula": "Na2InPaTe4", "space_group": "P2/m", "property": "relaxed structure and formation energy", "method": {"name": "r²SCAN+rVV10", "program": "dft", "known_error": "On compounds of Pa to Cm in our tests, with or without rVV10, it missed over 50 measured formation enthalpies by 0.07 to 0.08 eV per atom and 147 volumes by 2.2% on average. Its competing phases and elements may have used any of our builds. Put on one zero, their energies agreed within 0.13 meV per atom in nine of ten, but about one magnetic run in fifty ended in another state."}, "notes": ["A learned potential took the relaxation's first steps, and DFT finished it. No distortion of lower symmetry was looked for, except any that an order of spins or orbitals brings, so the crystal may be unstable against one.", "The values with spin–orbit coupling rest on a further run, with no atom moved and the spins started along c. All the others leave it out. With Pa to Cm we haven't tested the coupling's effect on the formation energy against measurement, and it can differ much between functionals and between programs.", "The hull is built from a list of measured and predicted phases of these elements, in the same method. Most of those were relaxed by a learned potential and then loosely by DFT, which in a few left the potential's cell as it was.", "In our tests the cohesive energies of Th to Cm missed by up to 1 eV per atom.", "The states at the Fermi level are averaged over about 0.1 eV.", "A label such as Na1 counts that element's sites, in the structure's order.", "The formation energy is relative to bcc Na, fcc In, tetragonal Pa and trigonal Te.", "Our list of phases has no other structure of this formula, so none was compared.", "Few compounds of Pa have been made, so a missing competing phase is likelier than usual.", "A partly filled 5f shell has several states in r²SCAN, and a calculation can end in one that is up to 0.1 eV per atom above the lowest, with another gap and another ranking of the magnetic orders. In our tests, r²SCAN's volumes for metals with moments on uranium, plutonium or americium ran from 6% too small to 15% too large.", "Protactinium has no stable isotope, so this crystal is radioactive.", "DFT can miss strong correlation in the 5f bands of protactinium, so the real states at the Fermi level may be quite different.", "r²SCAN+rVV10 can give a metal moments that are too large, or that the real one lacks, and can choose the wrong order."], "caution": "Some of these results are doubtful; see the notes after them.", "structure": {"cell": {"a": 7.7, "b": 4.367, "c": 7.921, "beta": 108.48}, "sites": [["Na", "1a", 0, 0, 0], ["Na", "1f", 0, 0.5, 0.5], ["In", "1e", 0.5, 0.5, 0], ["Pa", "1g", 0.5, 0, 0.5], ["Te", "2m", 0.2682, 0, 0.7475], ["Te", "2n", 0.2625, 0.5, 0.258]], "relaxed_in": "r²SCAN+rVV10", "before_relaxation": {"source": "a calculated one from the Alexandria database", "space_group": "P2/m", "cell": {"a": 7.646, "b": 4.503, "c": 8.191, "beta": 108.6}, "sites": [["Na", "1a", 0, 0, 0], ["Na", "1f", 0, 0.5, 0.5], ["In", "1e", 0.5, 0.5, 0], ["Pa", "1g", 0.5, 0, 0.5], ["Te", "2m", 0.27, 0, 0.7313], ["Te", "2n", 0.2713, 0.5, 0.2706]]}}, "values": {"formation_energy_eV_per_atom": -0.918, "energy_above_hull_meV_per_atom": 64, "cohesive_energy_eV_per_atom": 3.64, "band_gap_eV": 0.0, "states_at_fermi_level_per_eV_per_atom": 0.36, "unenhanced_sommerfeld_coefficient_mJ_per_K2_per_mol_of_atoms": 0.85, "density_g_per_cm3": 5.93, "volume_Å3_per_atom": 31.57, "magnetic_order": "antiferromagnetic", "kind_of_order_is_decided_in_this_method": false, "net_moment_μB_per_formula_unit": 0.0, "formation_energy_with_spin_orbit_eV_per_atom": -0.919, "band_gap_with_spin_orbit_eV": 0.0, "states_at_fermi_level_with_spin_orbit_per_eV_per_atom": 0.43, "dimensions_of_bonding": 3, "is_polar": false, "nearest_neighbours_Å": {"Pa–Te": 3.04, "In–Te": 3.11, "Na–Te": 3.2}, "neighbours": {"Na1": "6 Te (4 at 3.23 and 2 at 3.30 Å) [NaTe₆ octahedron, angles 85 to 95°]", "Na2": "6 Te (2 at 3.20 and 4 at 3.21 Å) [NaTe₆ octahedron, angles 86 to 94°]", "In": "6 Te (4 at 3.11 and 2 at 3.15 Å) [InTe₆ octahedron, angles 85 to 95°]", "Pa": "6 Te (2 at 3.04 and 4 at 3.09 Å) [PaTe₆ octahedron]", "Te1": "1 Pa at 3.04 Å, 2 In at 3.11 Å and 3 Na (2 at 3.21 and 1 at 3.30 Å)", "Te2": "2 Pa at 3.09 Å, 1 In at 3.15 Å and 3 Na (1 at 3.20 and 2 at 3.23 Å)"}, "lowest_mixture_of_other_formulas": [{"formula": "Na2PaTe3", "space_group": "C2/m", "share_of_atoms": 0.75, "formation_energy_eV_per_atom": -1.164, "structure_is_from": "Alexandria"}, {"formula": "InTe", "space_group": "R3m", "share_of_atoms": 0.25, "formation_energy_eV_per_atom": -0.439, "structure_is_by_analogy": true}], "energy_above_that_mixture_meV_per_atom": 64}, "notes_on_the_results": {"notes": ["Through its 6 Te, Na1 shares edges with 6 Na, 4 In and 2 Pa, and corners with 6 Pa. Through its 6 Te, Na2 shares edges with 6 Na, 2 In and 4 Pa, and corners with 6 In. Through its 6 Te, In shares edges with 6 Na, 2 In and 4 Pa, and corners with 6 Na. Through its 6 Te, Pa shares edges with 6 Na, 4 In and 2 Pa, and corners with 6 Na.", "The moments on protactinium are the spins alone, without the orbital moment, which opposes the spin and is usually as large or larger. The real moments on protactinium, and their order, may be quite different, and in many such metals they vanish.", "The magnetic order is undecided, since the lowest states are too close to rank with confidence."]}, "run_times": {"relaxation_and_ground_state": ["The learned potential PET-MAD, first guess at the structure, which DFT may not use (8 atoms): 19 s on 4 vCPUs (AMD EPYC).", "r²SCAN+rVV10 single point, 2 runs (8 atoms): 14 s (120 k-points, light settings) and 23 s (36 k-points, spin-polarised) on 4 vCPUs (Intel Xeon).", "r²SCAN+rVV10 single point, 15 runs (spin-polarised): from 4 s (8 atoms, 120 k-points, light settings) to 68 s (32 atoms, 30 k-points, light settings) on 16 vCPUs, summing to 4.9 min.", "r²SCAN+rVV10 relaxation (8 atoms, 144 k-points, spin-polarised, 5 steps): 44 s on 16 vCPUs (Intel Xeon).", "r²SCAN+rVV10 single point with band energies (16 atoms, 196 k-points, bands at 162 k-points, spin-polarised): 2.5 min on 16 vCPUs (Intel Xeon).", "r²SCAN+rVV10 single point with density of states (16 atoms, 40 k-points, 320-point k-mesh for the density of states, spin-polarised): 1.7 min on 16 vCPUs (Intel Xeon).", "r²SCAN+rVV10+SOC single point with density of states (16 atoms, 40 k-points, 320-point k-mesh for the density of states): 3.1 min on 16 vCPUs (Intel Xeon).", "Together these used 3.5 vCPU-hours."]}}